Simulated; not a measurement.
{"material": "amorphous Hf₀.₈Zr₀.₂O₁.₇₁N₀.₁₉ on GaN", "family": "amorphous insulators on GaN and silicon carbide", "design": {"channel": "GaN", "host": "Hf", "guest": "Zr", "share": 0.2, "nitrogen": 0.1}, "what": "one cell of amorphous Hf₀.₈Zr₀.₂O₁.₇₁N₀.₁₉", "formula": "Hf28Zr7N6O61", "method": "Quenched from the melt with the learned potential PET-MAD, which also gave the vibrations, and relaxed with its cell in r²SCAN (our DFT code). The gap with vibrations is from one snapshot, so its difference from the gap at rest is noisy. A gap is at Γ. It passes over one filled level for every 20 anions, and up to as many empty ones that are spread over fewer than ten atoms. The optical permittivity is from r²SCAN in VASP.", "check_against_measurements": {"summary": "Barriers for holes were compared with 18 photoemission values from three groups, mostly of simple oxides on GaN. A change of insulator within one group's values was 0.63 eV off, against 1.03 eV for predicting no change, but among the metal oxides alone it was hardly better than predicting no change. Barriers for electrons failed the same check (1.6 eV off, no better than no change), and oxynitrides, the interface's own dipole and the other properties are unchecked.", "properties": {"barrier for holes": {"bar": "missed, with an error in a change of 0.63 eV, where 0.5 was allowed and predicting no change gives 1.03", "least_change_taken_as_resolved": "0.65 eV"}}, "failed": {"barrier for electrons": "an error in a change of 1.63 eV, against a bar of 0.50 and 1.60 for predicting no change"}}, "known_limit": "Against 12 measured cases on GaN and SiC, ten of this method's conduction edges were within about 0.8 eV, as often high as low. MgO's was about 3 eV too low, and that of an oxide of Al and Ti 1.5 eV too high. So a change in the barrier for electrons between insulators was no better than predicting none.", "caveats": ["By our own rule, a cell is partly crystallised if its cations' strongest Bragg peak is over half a perfect crystal's. Glassy ones have 0.15 to 0.4 of it, and some lie between.", "The hybrid's gaps of these glasses can miss those of real films by about 2 eV either way. Silica's is 9.9 eV against a measured 8.9 (Afanas'ev and Stesmans, 2000), and MgO's barriers on GaN are 2.3 eV for holes and 0.1 for electrons, against a measured 1.2 and 2.8 (Supardan and colleagues, 2019)."], "quench_ps": 13.8, "partly_crystallised": false, "density_g_cm3": 8.258, "optical_permittivity_zz": 4.405, "gap_ev": {"r2scan": 4.141, "hse06": 5.098, "dielectric_dependent_pbe0": 5.649, "dielectric_dependent_pbe0_with_vibrations": 5.405}, "cations": {"Hf": {"anions_around": 6.179, "median_bond_angstrom": 2.107}, "Zr": {"anions_around": 6.714, "median_bond_angstrom": 2.158}}, "largest_force_left_ev_angstrom": 0.029, "structure_from_learned_potential": {"lattice_angstrom": [[11.056, 0.0, 0.0], [0.0, 11.056, 0.0], [0.0, 0.0, 11.056]], "sites_fractional": [["Hf", 0.6298, 0.7824, 0.9547], ["Hf", 0.1353, 0.6568, 0.3305], ["O", 0.8363, 0.8311, 0.2903], ["O", 0.7454, 0.917, 0.0355], ["Hf", 0.9831, 0.0966, 0.5569], ["O", 0.219, 0.8473, 0.7965], ["O", 0.593, 0.3338, 0.3058], ["Hf", 0.0866, 0.9885, 0.8078], ["O", 0.3827, 0.0338, 0.3937], ["O", 0.4625, 0.3321, 0.9172], ["Hf", 0.1372, 0.1898, 0.1238], ["N", 0.6554, 0.3635, 0.6282], ["O", 0.0121, 0.0321, 0.3854], ["Zr", 0.4998, 0.9423, 0.4812], ["Zr", 0.9982, 0.5352, 0.5987], ["Hf", 0.8502, 0.5499, 0.863], ["Zr", 0.3199, 0.4895, 0.6426], ["O", 0.1504, 0.3795, 0.0932], ["O", 0.7359, 0.6504, 0.2087], ["O", 0.7264, 0.7425, 0.5413], ["Hf", 0.1401, 0.8848, 0.0856], ["O", 0.8453, 0.5121, 0.5254], ["O", 0.4869, 0.5497, 0.2199], ["O", 0.9042, 0.9533, 0.8014], ["O", 0.4889, 0.0347, 0.9049], ["O", 0.499, 0.0272, 0.6485], ["O", 0.0863, 0.4819, 0.3578], ["N", 0.5784, 0.1592, 0.4611], ["Hf", 0.6608, 0.4826, 0.2181], ["O", 0.6815, 0.1471, 0.7405], ["Hf", 0.4889, 0.1741, 0.0106], ["Hf", 0.8021, 0.2915, 0.0132], ["N", 0.8608, 0.2263, 0.5368], ["Hf", 0.206, 0.2329, 0.6871], ["Hf", 0.6776, 0.7465, 0.3624], ["O", 0.3788, 0.2955, 0.6424], ["O", 0.0596, 0.2667, 0.2838], ["O", 0.0052, 0.8046, 0.0057], ["N", 0.3094, 0.5694, 0.007], ["Hf", 0.2025, 0.0414, 0.3781], ["Hf", 0.8931, 0.7341, 0.1319], ["O", 0.5026, 0.1194, 0.188], ["O", 0.5391, 0.8238, 0.1087], ["O", 0.4139, 0.538, 0.7945], ["Hf", 0.99, 0.4148, 0.189], ["O", 0.4759, 0.5488, 0.5687], ["O", 0.9993, 0.6018, 0.1947], ["O", 0.6275, 0.9266, 0.3455], ["O", 0.2725, 0.2078, 0.2892], ["O", 0.3656, 0.8535, 0.6014], ["Hf", 0.411, 0.6821, 0.1155], ["O", 0.1095, 0.0388, 0.9833], ["Hf", 0.1819, 0.33, 0.405], ["Hf", 0.454, 0.2221, 0.3357], ["O", 0.6862, 0.8765, 0.7965], ["O", 0.5554, 0.6187, 0.9965], ["Hf", 0.2834, 0.3929, 0.9672], ["O", 0.7942, 0.6893, 0.9717], ["O", 0.8996, 0.4641, 0.02], ["Hf", 0.3055, 0.6841, 0.864], ["O", 0.1813, 0.8574, 0.4204], ["O", 0.7717, 0.1186, 0.2729], ["O", 0.2135, 0.374, 0.8057], ["O", 0.0561, 0.8078, 0.2383], ["O", 0.1504, 0.4067, 0.5813], ["O", 0.3586, 0.3953, 0.4013], ["O", 0.4571, 0.7871, 0.8515], ["Hf", 0.7431, 0.2457, 0.3897], ["Zr", 0.6654, 0.0135, 0.1775], ["Hf", 0.426, 0.5848, 0.3925], ["O", 0.9599, 0.2422, 0.088], ["O", 0.9375, 0.4326, 0.7408], ["O", 0.4947, 0.7586, 0.4081], ["O", 0.1735, 0.0231, 0.2016], ["O", 0.2861, 0.8029, 0.0306], ["N", 0.161, 0.1707, 0.5122], ["O", 0.0415, 0.1506, 0.726], ["O", 0.0808, 0.9239, 0.6247], ["O", 0.6287, 0.5642, 0.3991], ["O", 0.8636, 0.9383, 0.5493], ["Hf", 0.2007, 0.7855, 0.5961], ["Hf", 0.545, 0.2115, 0.631], ["Hf", 0.8109, 0.2875, 0.708], ["Zr", 0.9684, 0.8636, 0.4116], ["O", 0.2608, 0.0797, 0.7698], ["O", 0.7403, 0.3943, 0.8598], ["O", 0.8176, 0.3828, 0.2627], ["O", 0.8599, 0.1937, 0.869], ["N", 0.6785, 0.1471, 0.025], ["O", 0.6455, 0.4044, 0.0583], ["Hf", 0.5719, 0.4779, 0.889], ["Hf", 0.8216, 0.823, 0.6869], ["O", 0.3034, 0.2141, 0.037], ["O", 0.6827, 0.5942, 0.7725], ["Hf", 0.7497, 0.0441, 0.8792], ["O", 0.9212, 0.6712, 0.7264], ["Zr", 0.3943, 0.9475, 0.7743], ["Zr", 0.6673, 0.5405, 0.5851], ["O", 0.2623, 0.6212, 0.4884], ["O", 0.2985, 0.6693, 0.2624], ["O", 0.0317, 0.6995, 0.4928], ["O", 0.204, 0.6282, 0.7118]]}, "structure_after_r2scan": {"lattice_angstrom": [[11.03, 0.203, 0.0], [0.203, 10.962, 0.008], [0.0, 0.008, 11.141]], "sites_fractional": [["Hf", 0.6275, 0.782, 0.9545], ["Hf", 0.1324, 0.6588, 0.3288], ["O", 0.8268, 0.8372, 0.284], ["O", 0.7497, 0.9067, 0.0408], ["Hf", 0.9862, 0.0971, 0.5564], ["O", 0.2218, 0.852, 0.7979], ["O", 0.593, 0.3322, 0.3056], ["Hf", 0.087, 0.9941, 0.8086], ["O", 0.3841, 0.0374, 0.4034], ["O", 0.4651, 0.3267, 0.9158], ["Hf", 0.1419, 0.1888, 0.124], ["N", 0.6545, 0.3663, 0.6401], ["O", 0.0131, 0.0371, 0.3851], ["Zr", 0.5021, 0.9394, 0.4878], ["Zr", 0.9905, 0.5378, 0.5918], ["Hf", 0.8494, 0.5448, 0.8609], ["Zr", 0.3199, 0.4901, 0.6396], ["O", 0.1497, 0.3809, 0.0916], ["O", 0.7361, 0.6479, 0.2095], ["O", 0.7168, 0.7492, 0.5429], ["Hf", 0.1372, 0.8848, 0.0855], ["O", 0.8386, 0.5148, 0.5211], ["O", 0.486, 0.5477, 0.2198], ["O", 0.9069, 0.9512, 0.797], ["O", 0.4958, 0.0302, 0.9062], ["O", 0.4985, 0.0295, 0.652], ["O", 0.0816, 0.4858, 0.3598], ["N", 0.5832, 0.1601, 0.4652], ["Hf", 0.6615, 0.4803, 0.218], ["O", 0.6852, 0.1436, 0.7434], ["Hf", 0.4932, 0.17, 0.0129], ["Hf", 0.8039, 0.2862, 0.0172], ["N", 0.856, 0.2262, 0.5392], ["Hf", 0.2012, 0.2389, 0.6863], ["Hf", 0.6749, 0.743, 0.3626], ["O", 0.3767, 0.2946, 0.6418], ["O", 0.0625, 0.2691, 0.2827], ["O", 0.0032, 0.8085, 0.0053], ["N", 0.3192, 0.5649, 0.0024], ["Hf", 0.2047, 0.0421, 0.3768], ["Hf", 0.8868, 0.74, 0.1256], ["O", 0.5068, 0.118, 0.191], ["O", 0.5353, 0.8243, 0.1067], ["O", 0.4185, 0.5379, 0.7881], ["Hf", 0.9892, 0.4178, 0.1868], ["O", 0.4734, 0.5509, 0.5655], ["O", 0.9994, 0.6056, 0.1902], ["O", 0.6218, 0.9253, 0.347], ["O", 0.2752, 0.2072, 0.2896], ["O", 0.3672, 0.8551, 0.6039], ["Hf", 0.4115, 0.6815, 0.1145], ["O", 0.1117, 0.0401, 0.984], ["Hf", 0.1821, 0.3315, 0.4041], ["Hf", 0.4568, 0.2209, 0.3387], ["O", 0.6888, 0.8751, 0.7984], ["O", 0.558, 0.6187, 0.9969], ["Hf", 0.2829, 0.3907, 0.9669], ["O", 0.7948, 0.6855, 0.9704], ["O", 0.9002, 0.4603, 0.019], ["Hf", 0.309, 0.6839, 0.8609], ["O", 0.1806, 0.8581, 0.4195], ["O", 0.7762, 0.1101, 0.2778], ["O", 0.2141, 0.3794, 0.8058], ["O", 0.0516, 0.8122, 0.2374], ["O", 0.1501, 0.4108, 0.5803], ["O", 0.358, 0.3956, 0.4023], ["O", 0.4582, 0.7862, 0.8505], ["Hf", 0.7451, 0.2422, 0.3889], ["Zr", 0.6708, 0.0068, 0.1832], ["Hf", 0.4243, 0.5854, 0.3901], ["O", 0.9646, 0.2388, 0.0893], ["O", 0.9349, 0.4297, 0.7343], ["O", 0.4909, 0.759, 0.4048], ["O", 0.176, 0.0204, 0.2022], ["O", 0.2828, 0.7985, 0.0277], ["N", 0.1607, 0.1733, 0.5119], ["O", 0.0366, 0.1593, 0.7239], ["O", 0.0853, 0.9319, 0.6274], ["O", 0.6273, 0.5621, 0.3993], ["O", 0.8655, 0.9398, 0.5471], ["Hf", 0.2036, 0.7893, 0.5934], ["Hf", 0.5485, 0.213, 0.6339], ["Hf", 0.8143, 0.2824, 0.7132], ["Zr", 0.9617, 0.8703, 0.4017], ["O", 0.2584, 0.0852, 0.7725], ["O", 0.7428, 0.3906, 0.8645], ["O", 0.8186, 0.3773, 0.2592], ["O", 0.8625, 0.1854, 0.8755], ["N", 0.6833, 0.1413, 0.0301], ["O", 0.6439, 0.4008, 0.06], ["Hf", 0.5701, 0.4748, 0.8905], ["Hf", 0.8207, 0.8254, 0.6832], ["O", 0.3081, 0.2116, 0.0392], ["O", 0.6807, 0.5927, 0.7753], ["Hf", 0.7515, 0.0398, 0.8825], ["O", 0.9182, 0.6695, 0.7223], ["Zr", 0.3946, 0.9503, 0.7754], ["Zr", 0.6608, 0.5418, 0.5895], ["O", 0.2598, 0.6245, 0.486], ["O", 0.295, 0.6687, 0.2592], ["O", 0.0243, 0.7057, 0.4881], ["O", 0.2071, 0.6336, 0.7102]]}, "run_times": ["r²SCAN and HSE06 on the channel's crystal in our DFT code (4 atoms): 11 s on 16 vCPUs (Intel Xeon).", "melt, quench and vibrations of the glass with PET-MAD, 6 runs (102 atoms): 1,364 to 1,924 s each on 4 vCPUs (AMD EPYC, Intel Xeon).", "r²SCAN relaxation of the glass in our DFT code, 6 runs (102 atoms): 224 to 670 s each on 16 vCPUs (Intel Xeon).", "levels of the glass in our DFT code, once with HSE06 and twice with dielectric-dependent PBE0, 6 runs (102 atoms): 634 to 1,462 s each on 16 vCPUs (Intel Xeon).", "melt and quench of the insulator on the channel with PET-MAD, 10 runs (281 atoms): 1,383 to 2,336 s each on 16 vCPUs (AMD EPYC, Intel Xeon).", "r²SCAN relaxation of the stack in our DFT code, 10 runs (371 atoms): 406 to 1,222 s each on 16 vCPUs (Intel Xeon)."]}